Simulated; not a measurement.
{"formula": "Ca3Ru4Ga4", "space_group": "I-43m", "property": "relaxed structure and formation energy", "method": {"name": "r²SCAN", "program": "dft", "known_error": "On alloys and other crystals with few anions or none in our tests, it missed measured formation enthalpies by 0.05 eV per atom and volumes by 1.5% on average. Its competing phases and elements may have used any of our builds. Put on one zero, their energies agreed within 0.13 meV per atom in nine of ten, but about one magnetic run in fifty ended in another state."}, "notes": ["A learned potential took the relaxation's first steps, and DFT finished it. No distortion of lower symmetry was looked for, except any that an order of spins or orbitals brings, so the crystal may be unstable against one.", "The hull is built from a list of measured and predicted phases of these elements, in the same method. Most of those were relaxed by a learned potential and then loosely by DFT, which in a few left the potential's cell as it was.", "In our tests the cohesive energies of 22 transition metals missed by 0.4 eV per atom on average, and a compound carries its elements' errors in proportion.", "The states at the Fermi level are averaged over about 0.1 eV.", "The formation energy is relative to fcc Ca, hcp Ru and α-Ga.", "Our list of phases has no other structure of this formula, so none was compared."], "structure": {"cell": {"a": 7.624}, "sites": [["Ca", "6b", 0, 0.5, 0.5], ["Ru", "8c", 0.1218, 0.1218, 0.1218], ["Ga", "8c", 0.3044, 0.3044, 0.3044]], "relaxed_in": "r²SCAN", "before_relaxation": {"source": "a calculated one from the Open Quantum Materials Database", "space_group": "I-43m", "cell": {"a": 7.687}, "sites": [["Ca", "6b", 0, 0.5, 0.5], ["Ru", "8c", 0.1218, 0.1218, 0.1218], ["Ga", "8c", 0.304, 0.304, 0.304]]}}, "values": {"formation_energy_eV_per_atom": -0.377, "energy_above_hull_meV_per_atom": 14, "cohesive_energy_eV_per_atom": 4.27, "band_gap_eV": 0.0, "states_at_fermi_level_per_eV_per_atom": 0.31, "unenhanced_sommerfeld_coefficient_mJ_per_K2_per_mol_of_atoms": 0.74, "density_g_per_cm3": 6.02, "volume_Å3_per_atom": 20.14, "magnetic_order": "none", "dimensions_of_bonding": 3, "is_polar": false, "nearest_neighbours_Å": {"Ru–Ga": 2.41, "Ca–Ga": 3.14}, "neighbours": {"Ca": "8 Ga (4 at 3.14 and 4 at 3.60 Å), 4 Ru at 3.17 Å and 4 Ca at 3.81 Å", "Ru": "4 Ga (1 at 2.41 and 3 at 2.55 Å), 3 Ru at 2.63 Å and 3 Ca at 3.17 Å", "Ga": "4 Ru (1 at 2.41 and 3 at 2.55 Å) and 6 Ca (3 at 3.14 and 3 at 3.60 Å)"}, "shortest_distances_of_other_pairs_Å": {"Ga–Ga": 3.99}, "lowest_mixture_of_other_formulas": [{"formula": "Ca3Ru2Ga3", "space_group": "Pnma", "share_of_atoms": 0.485, "formation_energy_eV_per_atom": -0.438, "structure_is_from": "Alexandria"}, {"formula": "CaRuGa2", "space_group": "Pnma", "share_of_atoms": 0.364, "formation_energy_eV_per_atom": -0.491, "structure_is_by_analogy": true}, {"formula": "Ru", "share_of_atoms": 0.151}], "energy_above_that_mixture_meV_per_atom": 14}, "notes_on_the_results": {"notes": ["The relaxed crystal is itself among the listed phases, one from OQMD.", "No lower state came from starting with parallel spins."]}, "run_times": {"relaxation_and_ground_state": ["The learned potential PET-MAD, first guess at the structure, which DFT may not use (11 atoms): 10 s on 4 vCPUs (Intel Xeon).", "r²SCAN single point, 5 runs (11 atoms): from 9 s (6×6×6 k-mesh, light settings) to 18 s (8×8×8 k-mesh) on 4 vCPUs (AMD EPYC), summing to 72 s.", "r²SCAN relaxation (11 atoms, 6×6×6 k-mesh, 5 steps): 25 s on 4 vCPUs (AMD EPYC).", "r²SCAN single point with band energies (11 atoms, 6×6×6 k-mesh, bands at 50 k-points): 27 s on 4 vCPUs (AMD EPYC).", "Together these used 8.9 vCPU-minutes."]}}